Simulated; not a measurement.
{"film": "Mo", "face": "Mo(110)", "precursor": "Mo(CH2CHCH2)4", "co_reactants": ["H2"], "about": "A calculated cycle of thermal atomic layer deposition (ALD), in growth on one face of the film itself, so it says nothing of nucleation on another material. Its values are calculated, and use a measurement only where they say so. The precursor and the process may never have been tried, and volatility wasn't calculated. * marks an adsorbed species, (g) a gas and (s) a solid. Formulas show which atoms are joined, and no multiple bonds.", "caveat": "In rev-vdW-DF2's tests of this slab with Cl, CO and an adatom, a finer k-mesh than the energies' moved an energy of adsorption by up to 0.03 eV (1.5%), a wider cell (where the site was the same) by 0.02 eV (0.8%), and more held layers by 0.02 eV (0.9%), where the percentages are of those energies' mean size.", "series": ["Thermal ALD on Mo(110) with H2, in which the metal's precursor changes", "Thermal ALD on Mo(110) from Mo(CH2CHCH2)4, in which the co-reactant changes", "Thermal ALD from Mo(CH2CHCH2)4 and H2, in which the film or its face changes"], "conditions": "Mo(CH2CHCH2)4 at 10 Pa for 2 s, then H2 at 100 Pa for 10 s, each followed by 5 s in vacuum.", "method": {"slab": "The slab was cut from the crystal at rev-vdW-DF2's lattice (a = 3.149 Å), and is 6.7 Å thick, with its lowest 50% of atoms held.", "dft": "Plane-wave PAW DFT in our DFT code. Each adsorbed fragment and each step was calculated alone on a slab about 11 to 14 Å wide. Learned potentials proposed poses and paths, and rev-vdW-DF2 gave the structures and the adsorbates' harmonic vibrations. r²SCAN+rVV10, optB88-vdW and RPBE are single points on those. optB88-vdW is close kin to rev-vdW-DF2, so their agreement shows little. RPBE has no dispersion, and can leave a molecule unbound on those structures, which acts as a false barrier to its landing, so its kinetics means little for bulky precursors.", "network": "The steps were listed by rule: the loss of each ligand, the scissions of small fragments, chosen transfers of H and of ligands, and the ways to volatile products. A step outside that list may be faster. A metal complex or silane that any of our cycles doses is taken only in the pose in which it lands, even where a step makes it on the face. Some have a form that is lower by 0.2 to about 2 eV, so such a step can be far too slow. A larger ligand breaks down only by the one or two routes that a rough search with the learned potential PET-MAD found easiest, and takes H in one order. That choice matters: for one Ru precursor, adding other cycles' carbon fragments cut the growth 7 to 600 times, and the precursor's own deposition thousands of times.", "rates": "Harmonic transition-state theory, on the adsorbates' own modes less a saddle's lowest, with those under 50 cm⁻¹ raised to that, and ideal gases with their full entropy. There's no tunnelling, and equivalent paths count once. Diffusion and a molecule's landing in its adsorbed state are assumed to have no barrier. An atom joins or leaves a solid, with no barrier, as a bare adatom. On a flat face a lone one usually lies well above the solid, so the last ligand may leave more easily at a real step or island. A metal atom can also do so with one of the face's O, as at a kink, and in a further run with one halogen. Either can give etching, which may or may not be real. Where DFT's layers of a compound film's own elements, or of Al or Zn, gather into islands, atoms also pass straight between those and the solids, which can speed etching as well as growth, though a step's values are a lone adatom's. Other atoms first have to leave theirs.", "simulation": "Our own mean-field rate equations, with 15 sites a nm² and nothing fitted to measurements, ran from the clean face for up to 100 cycles. Residues can go on building up for thousands, so even a growth that isn't marked as still changing may later fall, or stop. By-products never return, one with a metal, Si or B but no C or H leaves no faster than its vapour pressure in that functional allows (where it isn't also a reactant, and the calculated solids and 100 Pa of O2 can make it up; RPBE's is often many powers of ten above the others', and can give false etching), and the face keeps its structure. In a cycle, residues stay on top and block the face, and a solid that their chemical potentials favour is only noted. The precursor was also run by itself, on the steps that all its cycles on this face share, and once more with its metal's carbides, nitrides, oxides and phosphides free to grow and one atomic layer of the film within reach. Any carbon of its own can also become graphite, with no barrier, in a third such run, and in no other. In those three its own O, and its N except on a nitride, are crowded as its other fragments are. No other solid has a surface of its own, so the model can miss the growth of an oxide that ends a real window. The cycles ended sooner only where they repeated exactly, or were very slow to integrate. Any others are marked as still changing if their deposit varied by over 5% plus 0.005 atoms a nm² in the last 30, unless they swing. A swing's mean can depend on the time steps. Bare foreign adatoms that are under 1e-20 a site name no solid, unless the face also holds islands of them, or bare carbon chains.", "crowding": "A fragment's binding weakens as in DFT's layers of it, or of one with the same two or more atoms other than H, and steeply beyond the densest, which a small cell can make too sharp for a large ligand. Any other, and NH3, is raised by the layer's spreading pressure times its van der Waals footprint, and if it's volatile by at most its binding. Any attraction in DFT's layers is left out, unless single atoms gather into islands. A gas with a calculated vapour pressure counts as volatile above 1e-4 Pa, a sharp switch that can itself start or stop the growth. Only this cycle's own layers lend their curves, so another cycle on this face may crowd the same fragment differently. A molecule that may lie on top of the layer takes almost no room, so one that evaporates slowly can pile up past a layer. A metal complex's saddle is raised as its reactants are, and any other by the mean of its two sides. There are no hydrogen bonds between unlike species, so NH3 and H2O are hindered too much. In 5678 of our rev-vdW-DF2 calculations of a fragment or a saddle in a layer of another, made after this rule was chosen, the mean rise was 0.52 eV, and 0.80 eV by this rule, whose mean error was 0.50 eV (77% of the rises' mean size). 40% of those layers were of O, CO, Cl or F, and 75% on pure metals. A full layer can jam, since a step's products need their whole size in it, which can give a false lack of growth. Growth can be very sensitive to those sizes: making one residue 7% smaller cut one cycle's a hundredfold, and giving fragments that differ only in H their own sizes, in place of one, moved some onsets by over 200 K, in several functionals alike. The model also assumes that H crowds only H, that bare metal atoms crowd only each other, that a co-reactant's own O, N, halogen, Si, B, Al or Zn species crowd only each other (but for O beside a halide or oxide precursor), and that all the rest crowd each other. In DFT's layers those groups do crowd each other. The assumption stands in for a real layer's defects and for reactions on top of it, so the groups' amounts can add up to more than a real face holds. One further run has a single group. Where a layer was calculated in two cells, and its lone fragment binds more strongly in the wider one than in the narrower, that gain is left out, as is any smaller repulsion."}, "checks_against_measurements": ["This model missed our pass mark against published processes (70% of each outcome right, and temperatures within 50 K, better than guessing their median and 75% in order). So did an earlier version, whose cases guided its changes. It ran at its own doses, on flat faces, and is fitted to no case, but wasn't built blind to any. Growth counted, self-limited or not, at any temperature that the paper tried, unless one foreign solid stayed favoured. The figures are rev-vdW-DF2's. Its new cases are too few for a pass. Of 6 processes that grew the metal, it grew it in 3, but all of those are just old cases with one more dose. In 6 that grew an oxide or a nitride, it grew no metal, but nothing else either. For 7 precursors, its temperatures of decomposition were a mean 219 K from the published ones (42% of the absolute temperature; +162 K with its sign), or 120 K (23%; +40 K) if their carbon can become graphite, against 85 K for guessing their median. Many of the published ones are only upper bounds, and one is disputed. On the old cases, which are no test of the changes, it grew the metal in 19 of the 24 that did (RPBE in 4, and rev-vdW-DF2 in 2 if every adsorbate crowds every other), and wrongly in 3 of the 11 that didn't. It was off by 78 K (16%; +58 K) in 18 lowest reported temperatures of growth, against 47 K for guessing, and by 267 K (50%; +255 K) in 8 of decomposition, or 126 K (24%; +37 K) with graphite, against 86 K. Temperatures outside 50 to 650 °C count as those ends, and without graphite 9 of the 15 precursors didn't decompose below 650 °C. Most of the processes that grew the metal burn the ligands of Ru, Rh or Ir, and none confirms the model's growth from a chloride, or of a silicide or an aluminide.", "Against the tabulated enthalpies of 26 whole reactions of 12 precursors (halides, carbonyls and RuO₄), for each molecule of precursor, the mean absolute error was 1.57 eV (47% of the mean size) in rev-vdW-DF2, 1.59 (47%) in r²SCAN+rVV10, 1.94 (57%) in optB88-vdW and 1.76 (52%) in RPBE. Every one was too far uphill in every method, so the methods' spread doesn't show this error. VASP repeated three of them in all but RPBE, and was a further 0.05 to 0.36 eV uphill (2% to 13% of the error). In rev-vdW-DF2, 93 differences between them of over 0.3 eV (5.1 on average) were 15% off, and 95% had the right sign. So rev-vdW-DF2 missed our pass mark (0.5 eV and 15%). For 3 that burn two precursors' ligands, the mean absolute error was 5.53 eV (8.9% of the mean size) in rev-vdW-DF2, 4.46 (7.1%) in r²SCAN+rVV10, 5.67 (9.1%) in optB88-vdW and 4.88 (7.8%) in RPBE. So rev-vdW-DF2 missed our pass mark (the same).", "Against 15 barriers of small molecules on Ru, Rh, Ir and NiAl, derived from measurements (three are those of functionals that match molecular beams, one of them RPBE), the mean absolute error was 0.41 eV (46% of the mean size) in rev-vdW-DF2, 0.50 (55%) in r²SCAN+rVV10, 0.35 (39%) in optB88-vdW and 0.16 (18%) in RPBE. On average rev-vdW-DF2 put the 7 from the gas 0.56 eV (77%) too low, the 5 splittings on the surface 0.29 eV (31%) too low and the 3 recombinations 0.28 eV (22%) too high. In rev-vdW-DF2, 29 differences between them of over 0.2 eV (0.87 on average) were 58% off, and 86% had the right sign. So rev-vdW-DF2 missed our pass mark (0.2 eV and 25%, with differences under 50% off and 85% right in sign). RPBE met it. Trends between faces are barely tested. No measured case had a halogen, a precursor or a large ligand, or was on Mo or a silicide.", "Against 9 binding energies of H, O and small molecules on Ru, Rh and Ir, derived from measurements, the mean absolute error was 0.33 eV (29% of the mean size) in rev-vdW-DF2, 0.49 (43%) in r²SCAN+rVV10, 0.33 (29%) in optB88-vdW and 0.29 (25%) in RPBE. In rev-vdW-DF2, all of them were too strong. RPBE's error is mostly that of NH₃ and two alkanes, which it binds too weakly or not at all. In rev-vdW-DF2, 7 differences between them of over 0.2 eV (0.61 on average) were 25% off, and 100% had the right sign. So rev-vdW-DF2 missed our pass mark (0.2 eV and 25%, with differences under 50% off and 85% right in sign). Trends between faces are barely tested. No measured case had a halogen, a precursor or a large ligand, or was on Mo or a compound."], "this_network": {"fragments": 31, "steps": {"with a saddle": 41, "with an estimated top": 4, "left out for want of a value": 1}, "layers": 7, "left_out": ["Mo(CH2CHCH2)2* + H* → Mo(CH2CHCH2)* + CH3CHCH2*"]}, "how_steps_are_given": "Each functional's list is the reaction energy and the barrier (electronic, in eV), and log10 of the rate constant per second at 200, 300 and 400 °C. All are for the bare face, and count from reactants that lie apart, so crowding changes them. A rate is the constant times each reactant's coverage, and a landing's is for one site at its dose's pressure. The bonds and the prefactor are rev-vdW-DF2's, and the prefactor goes with the electronic barrier at 300 °C. The lists of fastest steps rank only scissions, chosen transfers and desorption, and not additions or most other reverse steps, which may be faster.", "cycle": {"simulation": "rev-vdW-DF2's at 400 °C", "outcome": "no growth of Mo, with solid C favoured", "route": "A closed route for one unit of film, which doesn't run at any useful rate. It's pieced together from the commonest steps in any of that simulation's cycles, with a preference for taking up a co-reactant and for ordinary by-products.", "net": {"reaction": "Mo(CH2CHCH2)4(g) + 2 H2(g) → Mo(s) + 6 C2H4(g)", "electronic energy, and free energy at 200, 300 and 400 °C with each gas at 1 bar, in eV": {"rev-vdW-DF2": [0.7, -2.23, -2.84, -3.43], "r²SCAN+rVV10": [0.85, -2.07, -2.68, -3.27], "optB88-vdW": [0.66, -2.26, -2.88, -3.47], "RPBE": [-0.96, -3.88, -4.49, -5.08]}, "agreement": "The functionals agree on the sign at 300 °C, where they differ by up to 1.81 eV, or 56% of its mean size.", "by_other_methods": {"about": "Enthalpy at 298 K, partly from measurement. The gases and the solid's free atoms are in each method, in Gaussians, with rev-vdW-DF2's vibrations. The atoms condense by their elements' measured enthalpies of sublimation (CRC Handbook, 2000), and a compound forms from its elements in rev-vdW-DF2. It has no spin–orbit coupling, whose lowering of a heavy atom would put deposition further downhill. No rate or simulation uses it. Against the tabulated enthalpies of 12 reductions of gaseous halides and oxides by H₂, the mean absolute error was 0.46 eV (20% of the mean size) in ωB97M-V, 0.55 (23%) in ωB97M(2) and 0.35 (15%) in CCSD(T). So ωB97M-V missed our pass mark (0.5 eV and 15%). On the 26 reactions by which the slabs' methods were checked, the mean absolute error was 0.72 eV (21% of the mean size) in ωB97M-V, 0.85 (25%) in ωB97M(2) and 0.32 (9.4%) in CCSD(T). On the 3 that burn ligands, the mean absolute error was 1.68 eV (2.7% of the mean size) in ωB97M-V, 1.68 (2.7%) in ωB97M(2) and 0.32 (2.1%) in CCSD(T) (on the 1 that gave a value). No scored case had Rh or Ir.", "enthalpy_at_25_°C_eV": {"CCSD(T)": -0.12, "ωB97M-V": -0.59, "ωB97M(2)": 0.32}}}, "doses": [{"dose": "Mo(CH2CHCH2)4", "sum": "Mo(CH2CHCH2)4(g) → Mo(s) + 10 H2(g) + 6 C2*", "steps": [{"step": "Mo(CH2CHCH2)4(g) → Mo(CH2CHCH2)4*", "rev-vdW-DF2": [-2.42, 0.0, 3.7, 3.7, 3.6], "r²SCAN+rVV10": [-2.95, 0.0, 3.7, 3.7, 3.6], "optB88-vdW": [-2.16, 0.0, 3.7, 3.7, 3.6], "RPBE": [-0.26, 0.0, 3.7, 3.7, 3.6]}, {"step": "Mo(CH2CHCH2)4* → Mo(CH2CHCH2)3(CH2CHCH)* + H*", "rev-vdW-DF2": [-4.42, 0.53, 7.9, 8.7, 9.4], "r²SCAN+rVV10": [-4.67, 0.66, 6.5, 7.6, 8.4], "optB88-vdW": [-4.1, 0.61, 7.1, 8.1, 8.8], "RPBE": [-3.17, 0.92, 3.7, 5.3, 6.4], "bonds_at_the_saddle": "C–H 1.31 Å", "log10_prefactor": 13.4}, {"step": "Mo(CH2CHCH2)3(CH2CHCH)* → Mo(CH2CHCH2)3* + CH2CHCH*", "note": "Its top isn't a converged saddle, but is held where a learned potential's was.", "rev-vdW-DF2": [-0.34, 1.57, -2.0, 0.9, 3.0], "r²SCAN+rVV10": [-0.36, 1.68, -3.2, 0.0, 2.2], "optB88-vdW": [-0.35, 1.44, -0.6, 2.1, 4.0], "RPBE": [-0.66, 1.12, 2.8, 4.9, 6.4], "log10_prefactor": 14.7}, {"step": "Mo(CH2CHCH2)3* → Mo(CH2CHCH2)2* + CH2CHCH2*", "rev-vdW-DF2": [-1.26, 0.07, 12.2, 12.3, 12.4], "r²SCAN+rVV10": [-1.43, 0.07, 12.2, 12.3, 12.4], "optB88-vdW": [-1.13, 0.08, 12.1, 12.2, 12.3], "RPBE": [-1.07, 0.09, 12.0, 12.1, 12.2], "bonds_at_the_saddle": "Mo–C 2.65 Å", "log10_prefactor": 12.9}, {"step": "Mo(CH2CHCH2)2* → Mo(CH2CHCH2)(CH2CHCH)* + H*", "rev-vdW-DF2": [-0.03, 0.62, 7.9, 8.9, 9.6], "r²SCAN+rVV10": [-0.04, 0.68, 7.3, 8.4, 9.1], "optB88-vdW": [-0.09, 0.65, 7.6, 8.7, 9.4], "RPBE": [-0.26, 0.66, 7.5, 8.6, 9.3], "bonds_at_the_saddle": "C–H 1.68 Å", "log10_prefactor": 14.3}, {"step": "Mo(CH2CHCH2)(CH2CHCH)* → Mo(CH2CHCH2)* + CH2CHCH*", "rev-vdW-DF2": [-0.05, 0.9, 3.7, 5.3, 6.4], "r²SCAN+rVV10": [-0.03, 0.95, 3.2, 4.9, 6.1], "optB88-vdW": [-0.02, 0.9, 3.7, 5.3, 6.4], "RPBE": [0.09, 1.02, 2.5, 4.3, 5.6], "bonds_at_the_saddle": "Mo–C 3.18 Å", "log10_prefactor": 13.2}, {"step": "Mo(CH2CHCH2)* → Mo* + CH2CHCH2*", "rev-vdW-DF2": [-0.13, 0.54, 6.8, 7.8, 8.5], "r²SCAN+rVV10": [-0.14, 0.53, 6.8, 7.8, 8.5], "optB88-vdW": [-0.15, 0.51, 7.0, 8.0, 8.6], "RPBE": [-0.2, 0.51, 7.0, 8.0, 8.6], "bonds_at_the_saddle": "Mo–C 3.01 Å", "log10_prefactor": 12.5}, {"step": "CH2CHCH2* → CH2CHCH* + H*", "times": "2", "rev-vdW-DF2": [-0.37, 0.53, 9.2, 10.0, 10.6], "r²SCAN+rVV10": [-0.41, 0.58, 8.7, 9.6, 10.3], "optB88-vdW": [-0.37, 0.54, 9.1, 9.9, 10.5], "RPBE": [-0.35, 0.57, 8.9, 9.7, 10.4], "bonds_at_the_saddle": "C–H 1.76 Å", "log10_prefactor": 14.7}, {"step": "CH2CHCH* → CHCHCH* + H*", "times": "4", "rev-vdW-DF2": [-0.43, 0.39, 10.3, 10.8, 11.2], "r²SCAN+rVV10": [-0.51, 0.4, 10.2, 10.7, 11.1], "optB88-vdW": [-0.37, 0.41, 10.0, 10.6, 11.0], "RPBE": [-0.35, 0.4, 10.1, 10.7, 11.1], "bonds_at_the_saddle": "C–H 1.53 Å", "log10_prefactor": 14.2}, {"step": "CHCHCH* → C2H2* + CH*", "times": "4", "rev-vdW-DF2": [-1.16, 0.17, 11.2, 11.5, 11.7], "r²SCAN+rVV10": [-1.32, 0.15, 11.5, 11.8, 11.9], "optB88-vdW": [-1.18, 0.18, 11.1, 11.5, 11.7], "RPBE": [-1.22, 0.16, 11.4, 11.6, 11.9], "bonds_at_the_saddle": "C–C 1.84 Å", "log10_prefactor": 13.1}, {"step": "C2H2* → CHC* + H*", "times": "4", "rev-vdW-DF2": [-0.03, 1.07, 3.5, 5.3, 6.5], "r²SCAN+rVV10": [-0.08, 1.12, 3.0, 4.8, 6.1], "optB88-vdW": [-0.01, 1.1, 3.2, 5.0, 6.3], "RPBE": [0.01, 1.12, 3.0, 4.9, 6.2], "bonds_at_the_saddle": "C–H 1.69 Å", "log10_prefactor": 14.7}, {"step": "CHC* → C2* + H*", "times": "4", "rev-vdW-DF2": [-0.15, 1.0, 3.8, 5.5, 6.6], "r²SCAN+rVV10": [-0.21, 1.02, 3.6, 5.3, 6.5], "optB88-vdW": [-0.14, 1.05, 3.3, 5.1, 6.3], "RPBE": [-0.1, 1.05, 3.3, 5.0, 6.3], "bonds_at_the_saddle": "C–H 1.39 Å", "log10_prefactor": 14.3}, {"step": "CH* → C* + H*", "times": "4", "rev-vdW-DF2": [-0.01, 1.11, 2.3, 4.2, 5.5], "r²SCAN+rVV10": [-0.03, 1.18, 1.5, 3.5, 4.9], "optB88-vdW": [0.04, 1.17, 3.6, 5.0], "RPBE": [0.16, 1.24, 0.9, 3.0, 4.5], "bonds_at_the_saddle": "C–H 1.53 Å", "log10_prefactor": 13.9}, {"step": "2 C* → C2*", "times": "2", "rev-vdW-DF2": [-0.13, 1.65, -4.3, -1.3, 0.9], "r²SCAN+rVV10": [-0.1, 1.72, -5.0, -1.9, 0.4], "optB88-vdW": [-0.21, 1.57, -3.5, -0.6, 1.4], "RPBE": [-0.35, 1.39, -1.5, 1.1, 2.8], "bonds_at_the_saddle": "C–C 2.06 Å", "log10_prefactor": 13.2}, {"step": "2 H* → H2*, with no saddle by assumption", "times": "10", "note": "Many starts of H2* fell apart as they relaxed on the learned potential PET-MAD, so the simulation lets it split and rejoin with no saddle, beside any path that has one. DFT didn't test that.", "reaction_energy_eV": {"rev-vdW-DF2": 1.01, "r²SCAN+rVV10": 1.13, "optB88-vdW": 0.99, "RPBE": 0.95}}, {"step": "H2* → H2(g)", "times": "10", "rev-vdW-DF2": [0.4, 0.4, 10.5, 11.1, 11.6], "r²SCAN+rVV10": [0.49, 0.49, 9.5, 10.3, 10.9], "optB88-vdW": [0.35, 0.35, 11.0, 11.6, 11.9], "RPBE": [0.21, 0.21, 12.6, 12.8, 13.0], "log10_prefactor": 14.7}, {"step": "Mo* → Mo(s)", "reaction_energy_eV": {"rev-vdW-DF2": -1.12, "r²SCAN+rVV10": -1.18, "optB88-vdW": -1.03, "RPBE": -0.99}}]}, {"dose": "H2", "sum": "12 H2(g) + 6 C2* → 6 C2H4(g)", "steps": [{"step": "H2(g) → H2*", "times": "12", "rev-vdW-DF2": [-0.4, 0.0, 5.8, 5.7, 5.7], "r²SCAN+rVV10": [-0.49, 0.0, 5.8, 5.7, 5.7], "optB88-vdW": [-0.35, 0.0, 5.8, 5.7, 5.7], "RPBE": [-0.21, 0.0, 5.8, 5.7, 5.7]}, {"step": "H2* → 2 H*, with no saddle by assumption", "times": "12", "note": "Many starts of H2* fell apart as they relaxed on the learned potential PET-MAD, so the simulation lets it split and rejoin with no saddle, beside any path that has one. DFT didn't test that.", "reaction_energy_eV": {"rev-vdW-DF2": -1.01, "r²SCAN+rVV10": -1.13, "optB88-vdW": -0.99, "RPBE": -0.95}}, {"step": "C2* + H* → CHC*", "times": "6", "rev-vdW-DF2": [0.15, 1.15, 1.3, 3.4, 4.9], "r²SCAN+rVV10": [0.21, 1.24, 0.4, 2.6, 4.2], "optB88-vdW": [0.14, 1.19, 0.9, 3.0, 4.6], "RPBE": [0.1, 1.15, 1.3, 3.4, 4.9], "bonds_at_the_saddle": "C–H 1.39 Å", "log10_prefactor": 13.5}, {"step": "CHC* + H* → C2H2*", "times": "6", "rev-vdW-DF2": [0.03, 1.1, 2.0, 4.1, 5.5], "r²SCAN+rVV10": [0.08, 1.2, 1.0, 3.2, 4.8], "optB88-vdW": [0.01, 1.11, 1.9, 4.0, 5.4], "RPBE": [-0.01, 1.1, 2.0, 4.1, 5.5], "bonds_at_the_saddle": "C–H 1.69 Å", "log10_prefactor": 13.8}, {"step": "C2H2* + H* → CH2CH*", "times": "6", "rev-vdW-DF2": [1.13, 1.17, -0.2, 2.1, 3.7], "r²SCAN+rVV10": [1.24, 1.27, -1.2, 1.3, 3.0], "optB88-vdW": [1.1, 1.16, -0.1, 2.2, 3.8], "RPBE": [1.1, 1.15, 0.1, 2.3, 3.9], "bonds_at_the_saddle": "C–H 1.18 Å", "log10_prefactor": 12.4}, {"step": "CH2CH* + H* → C2H4*", "times": "6", "rev-vdW-DF2": [0.47, 0.91, 3.4, 5.1, 6.3], "r²SCAN+rVV10": [0.52, 0.99, 2.6, 4.4, 5.8], "optB88-vdW": [0.44, 0.92, 3.3, 5.1, 6.3], "RPBE": [0.41, 0.89, 3.6, 5.3, 6.5], "bonds_at_the_saddle": "C–H 1.61 Å", "log10_prefactor": 13.1}, {"step": "C2H4* → C2H4(g)", "times": "6", "rev-vdW-DF2": [1.79, 1.79, -2.3, 1.1, 3.4], "r²SCAN+rVV10": [2.04, 2.04, -4.9, -1.0], "optB88-vdW": [1.66, 1.66, -0.9, 2.2, 4.4], "RPBE": [0.95, 0.95, 6.7, 8.5, 9.7], "log10_prefactor": 16.9}]}]}, "competing_reactions": {"fastest_steps_of_each_reactant_and_ligand": {"Mo(CH2CHCH2)4*": [{"step": "Mo(CH2CHCH2)4* → Mo(CH2CHCH2)3(CH2CHCH)* + H*", "values": "as above"}, {"step": "Mo(CH2CHCH2)4* → Mo(CH2CHCH2)3* + CH2CHCH2*", "rev-vdW-DF2": [-4.38, 0.66, 5.3, 6.6, 7.6], "r²SCAN+rVV10": [-4.62, 0.64, 5.5, 6.8, 7.8], "optB88-vdW": [-4.08, 0.55, 6.5, 7.6, 8.4], "RPBE": [-3.48, 0.44, 7.7, 8.6, 9.3], "bonds_at_the_saddle": "Mo–C 2.67 Å", "log10_prefactor": 12.5}, {"step": "Mo(CH2CHCH2)4* + H* → Mo(CH2CHCH2)3* + CH3CHCH2*", "note": "Its top isn't a converged saddle, but is held where a learned potential's was. In DFT further bonds parted beyond its top.", "rev-vdW-DF2": [-3.68, -3.5, -0.4, 1.8], "r²SCAN+rVV10": [-3.83, 1.67, -4.3, -1.0, 1.3], "optB88-vdW": [-3.47, 1.55, -3.0, 0.0, 2.2], "RPBE": [-3.0, 1.36, -1.0, 1.7, 3.6], "log10_prefactor": 13.7}, {"step": "Mo(CH2CHCH2)4* → Mo(CH2CHCH2)4(g)", "rev-vdW-DF2": [2.42, 2.42, -12.2, -7.2, -3.6], "r²SCAN+rVV10": [2.95, 2.95, -17.9, -11.8, -7.6], "optB88-vdW": [2.16, 2.16, -9.5, -4.9, -1.7], "RPBE": [0.26, 0.26, 10.7, 11.8, 12.5], "log10_prefactor": 14.1}], "H2*": [{"step": "H2* → 2 H*", "rev-vdW-DF2": [-1.01, 0.07, 12.9, 12.9, 13.0], "r²SCAN+rVV10": [-1.13, 0.05, 13.0, 13.1, 13.1], "optB88-vdW": [-0.99, 0.09, 12.7, 12.8, 12.8], "RPBE": [-0.95, 0.07, 12.9, 12.9, 12.9], "bonds_at_the_saddle": "H–H 1.02 Å", "log10_prefactor": 13.5}, {"step": "H2* → H2(g)", "values": "as above"}], "CH2CHCH2*": [{"step": "CH2CHCH2* → CH2CHCH* + H*", "values": "as above"}]}, "the_precursor_alone": {"about": "One dose and purge of the precursor on the clean face at 400 °C, in rev-vdW-DF2's simulation.", "gases_given_off_less_taken_up_per_nm2": {"H2(g)": 12, "Mo(CH2CHCH2)4(g)": -1.2}, "left_on_each_nm2": {"C2*": 6.6, "C*": 0.89}, "one_of_its_routes": "Mo(CH2CHCH2)4(g) → Mo(s) + 10 H2(g) + 6 C2*", "steps": [{"step": "Mo(CH2CHCH2)4(g) → Mo(CH2CHCH2)4*", "values": "as above"}, {"step": "Mo(CH2CHCH2)4* → Mo(CH2CHCH2)3(CH2CHCH)* + H*", "values": "as above"}, {"step": "Mo(CH2CHCH2)3(CH2CHCH)* → Mo(CH2CHCH2)3* + CH2CHCH*", "values": "as above"}, {"step": "Mo(CH2CHCH2)3* → Mo(CH2CHCH2)2* + CH2CHCH2*", "values": "as above"}, {"step": "Mo(CH2CHCH2)2* → Mo(CH2CHCH2)(CH2CHCH)* + H*", "values": "as above"}, {"step": "Mo(CH2CHCH2)(CH2CHCH)* → Mo(CH2CHCH2)* + CH2CHCH*", "values": "as above"}, {"step": "Mo(CH2CHCH2)* → Mo* + CH2CHCH2*", "values": "as above"}, {"step": "CH2CHCH2* → CH2CHCH* + H*", "times": "2", "values": "as above"}, {"step": "CH2CHCH* → CHCHCH* + H*", "times": "4", "values": "as above"}, {"step": "CHCHCH* → C2H2* + CH*", "times": "4", "values": "as above"}, {"step": "C2H2* → CHC* + H*", "times": "4", "values": "as above"}, {"step": "CHC* → C2* + H*", "times": "4", "values": "as above"}, {"step": "CH* → C* + H*", "times": "4", "values": "as above"}, {"step": "2 C* → C2*", "times": "2", "values": "as above"}, {"step": "2 H* → H2*, with no saddle by assumption", "times": "10", "values": "as above"}, {"step": "H2* → H2(g)", "times": "10", "values": "as above"}, {"step": "Mo* → Mo(s)", "values": "as above"}]}, "by_thermodynamics": {"about": "Each reactant's most favourable overall reaction by itself or with the film, whatever its rate, among the calculated solids and this network's gases, by rev-vdW-DF2's free energy at 300 °C.", "Mo(CH2CHCH2)4": {"reaction": "23 Mo(s) + Mo(CH2CHCH2)4(g) → 12 Mo2C(s) + 10 H2(g)", "electronic energy, and free energy at 200, 300 and 400 °C with each gas at 1 bar, in eV": {"rev-vdW-DF2": [-7.78, -15.34, -16.41, -17.52], "r²SCAN+rVV10": [-6.24, -13.8, -14.87, -15.99], "optB88-vdW": [-7.06, -14.62, -15.69, -16.8], "RPBE": [-4.87, -12.42, -13.49, -14.61]}, "agreement": "The functionals agree on the sign at 300 °C, where they differ by up to 2.92 eV, or 19% of its mean size."}, "H2": "none"}, "decomposition_in_the_gas": {"method": "Single points in Gaussian bases in our DFT code, on PBE0-D3(BJ) structures, for the single steps that a search with the learned potential OrbMol-v2 found likeliest. Saddles have transition-state theory's rates, and bonds that break without one a ceiling, from rejoining at every collision. The rates are for 10 Pa of the vapour in 100 Pa of N2, and are forward ones alone, so less is lost where the products rejoin. Surfaces, chains and routes of several steps aren't counted, and can be far faster. Against 5 measured rates of silanes' and aluminium alkyls' eliminations at high pressure, the rates were off by a mean factor of 18.1 in ωB97M-V, 19.8 in PBE0-D3(BJ) and 86.0 in r²SCAN-D4. As free-energy barriers, in ωB97M-V, 8 differences between them of over 0.2 eV (0.68 on average) were 29% off, and 100% had the right sign. So ωB97M-V missed our pass mark (tenfold, with differences under 50% off and 85% right in sign). No transition metal's rate was checked, nor the slowing at low pressure. These rates aren't in the simulation.", "Mo(CH2CHCH2)4": {"fastest_at_400_°C": "Mo(CH2CHCH2)4 → Mo(CH2CHCH2)3 + CH2CHCH2", "doubts": ["Some of these results are doubtful; see the notes after them."], "log10 of a ceiling on the calculated channels' forward rate per second at 200, 300 and 400 °C": {"ωB97M-V": [0.5, 4.2, 6.1], "PBE0-D3(BJ)": [1.8, 5.1, 6.3], "r²SCAN-D4": [3.1, 5.7, 6.5], "ωB97M(2)": [-4.4, 0.2, 3.4], "CCSD(T)": [-3.0, 1.3, 4.3]}, "notes_on_the_results": {"doubts": ["ωB97M-V's energy of Mo(CH2CHCH2)4 → Mo(CH2CHCH2)3 + CH2CHCH2 is 32 kJ/mol below CCSD(T)'s 255 (both electronic), so the main value is unsure.", "The energy of Mo(CH2CHCH2)4 → Mo(CH2CHCH2)3 + CH2CHCH2 by ωB97M(2) lies 44 kJ/mol outside the other functionals' 199 to 223 (all electronic). Either side may be wrong."]}}, "H2": {"fastest_at_400_°C": "H2 → 2 H", "log10 of a ceiling on the calculated channels' forward rate per second at 200, 300 and 400 °C": {"ωB97M-V": [-39.8, -31.6, -25.8], "PBE0-D3(BJ)": [-38.0, -30.1, -24.5], "r²SCAN-D4": [-39.4, -31.3, -25.6], "ωB97M(2)": [-39.8, -31.6, -25.8], "CCSD(T)": [-40.2, -31.9, -26.1]}}}}, "simulated_growth": {"about": "Simulated every 25 °C. Growth is the metal's atoms a nm² in the last cycle, and counts from 0.15. It's unlimited, as in chemical vapour deposition, if it's over 30 or if a dose of the precursor by itself still deposits over a quarter as much after 200 to 1,900 s of it, on the shared steps, which lack any traps or routes that this cycle's add. That deposit may then still be changing, by tenfold or more. What one reactant deposits otherwise is named at about that share, and etching is a net loss of the metal. Such rates assume an endless supply of gas. Self-limited growth needn't be saturated, since the cycle may clear the residues that stop a reactant by itself. A window is where growth is self-limited, the metal's share of the deposit is within 9 at.% of the film's, the precursor doesn't go on depositing with its residues, and no foreign solid is named. One is named only if it's favoured at the end of every dose (in unlimited growth, of the precursor's), among the elements and the incomplete set of compounds, nearly all binary, that were calculated. The face also has to hold over one atom a nm² of each of its foreign elements, even if only in whole ligands, so a solid may be favoured within a window too. Of several, the one that gains most for each of its atoms is named, though another may be more stable. All four functionals put every checked deposition from a halide, a carbonyl or RuO4 too far uphill, by about half of its enthalpy's mean size, so a lack of growth, or etching, may be false even where they agree.", "doubt": "As the precursor lands, a ligand already lets go of much of its hold on the metal, so its binding includes that, and its first barriers aren't those of the whole molecule. Whether a search finds such a form is partly chance, and can make similar precursors' binding differ by over 2 eV. The precursor's carbon has no sink in the model's main runs, so any that stays shuts the face, and limits the growth by assumption. A lack of deposition by the precursor alone, or a window's upper end, is therefore no sign that it's stable. In the other limit, if its carbon can also become graphite with no barrier, which may be too easy, the precursor alone first goes on depositing at 225 °C in rev-vdW-DF2. Only bare C atoms and chains become graphite, so any other fragments can jam the face, and delay that by over 100 K.", "rev-vdW-DF2": {"outcomes": {"50 to 350 °C": "no growth of Mo, with solid MoC favoured", "375 to 475 °C": "no growth of Mo, with solid C favoured", "500 to 650 °C": "no growth of Mo, with solid MoC favoured"}, "°C": [100, 150, 200, 250, 300, 350, 400], "Mo in a cycle": [0, 0, 0, 0, 0.0054, 0.009, 0.012], "Mo from the precursor alone, with no sink for its carbon": [0, 0, 0, 0, 0, 0, 0], "Mo from the precursor alone, if its residues can form solids, and its carbon graphite, with no barrier": [0, 0, 0.084, 1.9, 22, 280, 2600], "still_changing_in_the_last_cycle": "175 °C", "C left in broken ligands by its first dose": [3.5, 3.6, 4.3, 13, 14, 14, 14], "at_400_°C_where_the_cycles_give_no_growth": {"left_on_each_nm2": {"C2*": 6.5, "C*": 1.1}, "most_limiting_step": "CH2CH* + H* → C2H4*, in the dose and purge of H2. Its barrier on the bare face is 0.91 eV. Made ten times faster both ways, it raises the growth a few cycles later from 0.012 to 0.061, the most of 16 tried that pile up no residue. Over the last 20 of 200 more cycles the mean growth is 0.061 with that haste, and 0.012 without."}}, "r²SCAN+rVV10": {"outcomes": {"50 to 75 °C": "no growth of Mo, with solid C favoured", "100 to 650 °C": "no growth of Mo, with solid MoC favoured"}, "°C": [100, 150, 200, 250, 300, 350, 400], "Mo in a cycle": [0.009, 0, 0, 0, 0.0071, 0.015, 0.02], "Mo from the precursor alone, with no sink for its carbon": [0, 0, 0.027, 0, 0, 0, 0], "Mo from the precursor alone, if its residues can form solids, and its carbon graphite, with no barrier": [0, 0, 0.06, 0.4, 4.0, 46, 490], "still_changing_in_the_last_cycle": "125 °C", "C left in broken ligands by its first dose": [3.8, 4.1, 4.9, 7.4, 14, 14, 14], "at_400_°C_where_the_cycles_give_no_growth": {"left_on_each_nm2": {"C2*": 6.6, "C*": 0.71}, "most_limiting_step": "CH2CH* + H* → C2H4*, in the dose and purge of H2. Its barrier on the bare face is 0.99 eV. Made ten times faster both ways, it raises the growth a few cycles later from 0.02 to 0.094, the most of 19 tried that pile up no residue. Over the last 20 of 200 more cycles the mean growth is 0.094 with that haste, and 0.02 without."}}, "optB88-vdW": {"outcomes": {"50 to 100 °C": "no growth of Mo, with solid C favoured", "125 to 150 °C": "no growth of Mo, with solid MoC favoured", "175 to 600 °C": "no growth of Mo, with solid C favoured", "625 to 650 °C": "no growth of Mo, with solid MoC favoured"}, "°C": [100, 150, 200, 250, 300, 350, 400], "Mo in a cycle": [0, 0, 0, 0, 0, 0, 0], "Mo from the precursor alone, with no sink for its carbon": [0.0094, 0, 0, 0, 0, 0, 0], "Mo from the precursor alone, if its residues can form solids, and its carbon graphite, with no barrier": [0.022, 0.072, 1.7, 22, 380, 4200, 31000], "still_changing_in_the_last_cycle": "75 °C", "C left in broken ligands by its first dose": [4.6, 5.9, 12, 13, 14, 14, 14], "at_400_°C_where_the_cycles_give_no_growth": {"left_on_each_nm2": {"C2*": 6.3, "C*": 1.3}, "most_limiting_step": "CH2CH* + H* → C2H4*, in the dose and purge of H2. Its barrier on the bare face is 0.92 eV. Made ten times faster both ways, it raises the growth a few cycles later from 0.0049 to 0.024, the most of 19 tried that pile up no residue. Over the last 20 of 200 more cycles the mean growth is 0.024 with that haste, and 0.0049 without."}}, "RPBE": {"outcomes": {"50 to 425 °C": "no growth of Mo, with solid C favoured", "450 to 550 °C": "no growth of Mo, with solid Mo2C favoured", "575 to 650 °C": "self-limited growth, with solid Mo2C favoured"}, "°C": [100, 150, 200, 250, 300, 350, 400], "Mo in a cycle": [0, 0, 0, 0, 0, 0, 0.0069], "Mo from the precursor alone, with no sink for its carbon": [0, 0, 0, 0, 0, 0, 0], "Mo from the precursor alone, if its residues can form solids, and its carbon graphite, with no barrier": [0.081, 0.13, 0.21, 0.32, 0.45, 0.63, 0.85], "C left in broken ligands by its first dose": [7.8, 7.1, 7.8, 9.0, 11, 11, 11], "at_400_°C_where_the_cycles_give_no_growth": {"left_on_each_nm2": {"C2*": 5.1, "C*": 0.95}, "most_limiting_step": "C2H2* → C2H2(g), in the dose and purge of H2. Its barrier on the bare face is 3.41 eV. Made ten times faster both ways, it raises the growth a few cycles later from 0.0069 to 0.031, the most of 20 tried that pile up no residue. Over the last 20 of 200 more cycles the mean growth is 0.031 with that haste, and 0.0069 without."}}, "rev-vdW-DF2, if every adsorbate crowds every other": {"50 to 250 °C": "no growth of Mo, with solid MoC favoured", "275 to 500 °C": "no growth of Mo, with solid C favoured", "525 to 650 °C": "no growth of Mo, with solid MoC favoured"}}, "one_simulated_cycle": {"about": "Cycle 5 of rev-vdW-DF2's simulation at 400 °C, on each nm². Only the largest amounts are given.", "doses": [{"dose": "Mo(CH2CHCH2)4", "gases_given_off_less_taken_up": {"H2(g)": 0.12, "Mo(CH2CHCH2)4(g)": -0.012}, "left_after_its_purge": {"C2*": 6.6, "C*": 0.89}}, {"dose": "H2", "gases_given_off_less_taken_up": {"H2(g)": -0.14, "C2H4(g)": 0.067}, "left_after_its_purge": {"C2*": 6.5, "C*": 1.1}}]}, "simulated_window_up_to_400_°C": {"rev-vdW-DF2": "none", "r²SCAN+rVV10": "none", "optB88-vdW": "none", "RPBE": "none", "agreement": "No functional has one.", "rev-vdW-DF2, if every adsorbate crowds every other": "none", "rev-vdW-DF2, if the steps whose tops weren't found have no barrier": "none"}}